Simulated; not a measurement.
{"formula": "CsCuF4", "space_group": "I4/mcm", "property": "spin–orbit splittings at the band edges", "method": {"name": "r²SCAN with spin–orbit coupling", "program": "dft", "known_error": "In our tests on 11 semiconductors with no atom heavier than tellurium, r²SCAN's split-off energies were typically 5% under the measured ones (in Carrier and Wei, arXiv:cond-mat/0403409), while its gaps are usually too narrow, and its spin splittings have had only one test against measurement (Sakano et al., arXiv:1205.3005)."}, "notes": ["The bands, and so the gap, were made self-consistent with spin–orbit coupling, with no atom moved.", "The crystal has an inversion, which with time reversal keeps every level twofold, so no band's spins are split.", "Coordinates of k are in the reciprocal axes of the conventional cell.", "The remaining notes are on the crystal's structure and ground state.", "A real form can lie above another if it is made at high pressure or temperature. DFT can also misrank two forms, as r²SCAN puts rutile above anatase, and hcp Co above bcc.", "In our tests on oxides and fluorides of Cu or Ag that is beyond divalent, the gap in r²SCAN was typically 45 to 65% narrower than HSE06's, which may itself be too wide."], "values": {"r²SCAN_gap_without_the_coupling_eV": 2.07, "r²SCAN_gap_with_the_coupling_eV": 2.05, "valence_top_at": "zone-boundary point k = (0.5, 0.5, 0)", "conduction_bottom_at": "zone-boundary point k = (0.5, 0.5, 0)", "valence_spin_splitting_meV": 0, "valence_spin_splitting_coefficient_α_eV_Å": 0, "conduction_spin_splitting_meV": 0, "conduction_spin_splitting_coefficient_α_eV_Å": 0}, "structure": {"cell": {"a": 6.203, "c": 12.261}, "sites": [["Cs", "4a", 0, 0, 0.25], ["Cu", "4d", 0, 0.5, 0], ["F", "16l", 0.1415, 0.6415, 0.1005]], "relaxed_in": "r²SCAN", "starting_structure": "a calculated one from the Materials Project"}, "ground_state": {"method": "r²SCAN", "program": "dft", "energy_above_hull_meV_per_atom": 62, "magnetic_order": "none"}, "notes_on_the_results": {"notes": ["Without the coupling, neither edge is a threefold level that lies clear of the other bands, so no split-off energy is given.", "The remaining notes are on the crystal's structure and ground state.", "The crystal lies 62 meV per atom above another structure of this formula, one from our own calculations in space group P4/mmm."]}, "run_times": {"this_property": ["r²SCAN+SOC single point with band energies (12 atoms, 36 k-points, with a search for the band edges over many further k-points): 10 s on 16 vCPUs (AMD EPYC)."]}}